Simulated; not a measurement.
{"formula": "ScPt6Al", "space_group": "P4/mmm", "property": "Bader charges", "method": {"name": "r²SCAN, with Bader's analysis of the density", "program": "our DFT code", "known_error": "In our tests on over 100 crystals, our DFT code's and VASP's mean charges of an element differed by 0.01 e in the median, and by about 0.3 e at most, in perchlorates, where our DFT code's match a calculation with all the electrons."}, "notes": ["Sites are numbered by element in the order of the structure's list, and are given only where an element's atoms differ by 0.05 e or more.", "A Bader charge is not an oxidation state: in a salt it's usually smaller, and in an alloy it also counts how the atoms share the space.", "Our own script averages the atoms' charges, and gives any maximum of the density on a bond between two like atoms of a non-metal or metalloid to those atoms.", "Electrons between the atoms, as in an electride, count as an atom's unless the density has a maximum there.", "The values leave out spin–orbit coupling."], "values": {"mean_charges_e": {"Sc": 1.71, "Pt": -0.64, "Al": 2.14}, "charges_of_unlike_sites_e": {"Pt1": -0.57, "Pt2": -0.66, "Pt3": -0.66}, "mean_basin_volumes_Å3": {"Sc": 9.0, "Pt": 17.9, "Al": 5.3}}, "structure": {"cell": {"a": 3.946, "c": 7.829}, "sites": [["Sc", "1a", 0, 0, 0], ["Pt", "1c", 0.5, 0.5, 0], ["Pt", "1d", 0.5, 0.5, 0.5], ["Pt", "4i", 0, 0.5, 0.2569], ["Al", "1b", 0, 0, 0.5]], "relaxed_in": "r²SCAN", "starting_structure": "a calculated one from the Alexandria database"}, "ground_state": {"method": "r²SCAN", "program": "our DFT code", "energy_above_hull_meV_per_atom": 3, "magnetic_order": "none"}, "run_times": {"this_property": ["Our DFT code, r²SCAN single point with Bader charges (8 atoms, 810 k-points): 22 s on 4 vCPUs (AMD EPYC)."]}}